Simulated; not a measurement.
{"formula": "MgGa2O4", "space_group": "Fd-3m", "property": "surface energy and band edges", "of": {"face": "(1 1 0)", "termination": "half a plane of O, with half a plane of Ga at 0.13 Å, half a plane of O at 0.27 Å and MgGaO2 at 1.61 Å beneath it as cut"}, "method": {"name": "r²SCAN on a slab, with HSE06 for the band edges that are marked so", "program": "dft", "known_error": "In our tests on ten faces, ionisation energies were on average 0.4 eV off in HSE06 and 0.8 in r²SCAN, and up to 1.1 and 1.7 too low (MgO), and seven faces' affinities 0.3 and 0.4 eV off on average, and up to 0.9 and 1.2; the surface energy is untested."}, "notes": ["The band edges are the crystal's own, and leave out the face's states in the gap.", "The cut isn't flat, but goes round some atoms.", "The cut breaks 16.3 Ga–O (2.00 Å) and 4.1 Mg–O (1.97 Å) bonds per nm², for the two new faces together.", "The slab is bare and stoichiometric. A learned potential (PET-OMat) chose its cut and starting positions, from which r²SCAN relaxed it, with its middle held. A reconstruction may have been missed.", "The remaining notes are on the crystal's structure and ground state.", "The gap in r²SCAN is typically 20 to 30% too narrow, by our tests."], "caution": "The crystal's structure or ground state is in some doubt; see the notes after the results.", "structure": {"origin_choice": 2, "cell": {"a": 8.339}, "sites": [["Mg", "8a", 0.125, 0.125, 0.125], ["Ga", "16d", 0.5, 0.5, 0.5], ["O", "32e", 0.2613, 0.2613, 0.2613]], "relaxed_in": "r²SCAN", "starting_structure": "a calculated one from the Open Quantum Materials Database", "slab": {"atoms": 84, "thickness_A": 17.7, "surface_cell": {"a": 5.9, "b": 8.34, "gamma": 90.0}}}, "values": {"surface_energy_J_per_m2": 1.77, "ionisation_energy_eV": 7.58, "electron_affinity_eV": 3.47, "ionisation_energy_hse06_eV": 8.29, "electron_affinity_hse06_eV": 3.15, "gap_at_face_eV": 2.98, "filled_surface_states_above_valence_top_eV": 0.73, "empty_surface_states_below_conduction_bottom_eV": 0.4, "tensile_surface_stress_averaged_over_directions_N_per_m": -0.5, "outer_atoms_move_out_from_slab_middle_A": {"O": 0.01}}, "ground_state": {"method": "r²SCAN", "program": "dft", "energy_above_hull_meV_per_atom": 20, "magnetic_order": "none"}, "notes_on_the_results": {"notes": ["Another cut of this face gives 1.7 J/m².", "The remaining notes are on the crystal's structure and ground state.", "The crystal lies 20 meV per atom above another structure of this formula, one from OQMD in space group P4_122."]}, "run_times": {"this_property": ["The learned potential PET-OMat, first guess at the structure, which DFT may not use (14 atoms): 9 s on 4 vCPUs (AMD EPYC).", "The learned potential PET-OMat, screening and relaxations of candidate slabs, 4 runs (at most 128 atoms): from 64 s (1 face) to 4.8 min (8 faces) on 16 vCPUs, summing to 12 min.", "r²SCAN single point, 16 runs: from 15 s (56 atoms, 12 k-points, cell with vacuum) to 7.0 min (126 atoms, 50 k-points, cell with vacuum) on 16 vCPUs, summing to 28 min.", "r²SCAN single point, 7 runs: from 13 s (14 atoms, 104 k-points) to 3.2 min (14 atoms, 1,560 k-points) on 4 vCPUs (Intel Xeon), summing to 5.5 min.", "r²SCAN relaxation in a fixed cell, 6 runs (cell with vacuum): from 31 s (56 atoms, 6 k-points, 5 steps) to 62 s (84 atoms, 6 k-points, 5 steps) on 16 vCPUs, summing to 4.9 min.", "r²SCAN single point with band energies, 3 runs (cell with vacuum): from 1.9 min (84 atoms, 12 k-points, bands at 22 k-points) to 6.2 min (140 atoms, 8 k-points, bands at 22 k-points) on 16 vCPUs (Intel Xeon), summing to 11 min.", "r²SCAN single point with band energies (14 atoms, 4×4×4 k-mesh, bands at 1 k-point): 9 s on 4 vCPUs (Intel Xeon).", "HSE06 single point with band energies (14 atoms, 4×4×4 k-mesh, bands at 2 k-points): 13 s on 16 vCPUs (AMD EPYC).", "HSE06 single point, 3 runs (cell with vacuum): from 60 s (56 atoms, 6 k-points) to 5.0 min (112 atoms, 4 k-points) on 16 vCPUs, summing to 9.5 min.", "Together these used 18 vCPU-hours.", "These runs were for 5 cuts of its faces together."]}}